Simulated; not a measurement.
{"formula": "LiCa2Ge3", "space_group": "Pnnm", "property": "orbital make-up of the electronic states", "method": {"name": "r²SCAN, with Löwdin's projections of the states", "program": "our DFT code", "known_error": "In our tests on 61 crystals, our DFT code and VASP agreed within 0.05 eV on a centre and 1 point on a share nine times in ten, but another choice of orbitals often changes a share by 10 to 60% of itself, and typically moves a centre by 0.1 eV, or by 0.3 for an early metal's d and 0.7 for a metal's p."}, "notes": ["Our DFT code projects the states on free atoms' orbitals, made orthogonal by Löwdin's method, and our own script averages over energy, so counts and shares are approximate.", "A shell's centre is the mean energy of the middle 80% of its filled states, over all its element's atoms, and its marks are the means around their 10% and 90% points. Its count includes its share of the bonds, so a formally empty shell has one too.", "Energies are from the Fermi level, and states are counted down to −17 eV. A shell may have gaps between its marks, so its centre is a mean and needn't be a level. Weight in a distant band can pull a mark far out, and the centre too.", "Densities of states are of both spins, and are converged to about 5%, except beside narrow peaks and in dips. Those at the Fermi level are averaged over about 0.1 eV, so beside a steep edge they take in its tail.", "The rest of the states lies in shells that aren't named, such as most elements' outer s, or in no orbital, as between the atoms. Most metals' empty p shells aren't projected on, so their neighbours' counts and shares take in part of that weight.", "The empty d shell of Ca is projected on for the shares, and not for the counts.", "The d shell of Ca is wide enough to take in part of the neighbours' states, so its weight at the Fermi level can be too high."], "caution": "The crystal's structure or ground state is in some doubt; see the notes after the results.", "structure": {"cell": {"a": 10.7, "b": 11.352, "c": 4.41}, "sites": [["Li", "4g", 0.1379, 0.2178, 0], ["Ca", "4g", 0.1782, 0.9287, 0], ["Ca", "4g", 0.4472, 0.1478, 0], ["Ge", "4g", 0.1107, 0.4555, 0], ["Ge", "4g", 0.2438, 0.6412, 0], ["Ge", "4g", 0.4715, 0.6043, 0]], "relaxed_in": "r²SCAN", "starting_structure": "a measured one from the Crystallography Open Database"}, "values": {"filled_shells": {"Ge 4s": {"electrons_per_atom": 1.5, "centre_eV": -8.41, "lower_mark_eV": -10.8, "upper_mark_eV": -4.4}, "Ge 4p": {"electrons_per_atom": 3.5, "centre_eV": -2.39, "lower_mark_eV": -6.1, "upper_mark_eV": -0.8}}, "states_at_the_fermi_level_per_eV_per_atom": 0.17, "mean_states_per_eV_per_atom_in_ranges_from_the_fermi_level": {"−1.5 to 0 eV": 0.41, "−0.3 to 0 eV": 0.19, "0 to 0.3 eV": 0.15, "0 to 1.5 eV": 0.28}, "shares_at_the_fermi_level_percent": {"Ge 4p": 59, "Ca 3d": 34, "Ge 4s": 1, "the rest": 6}, "states_at_the_fermi_level_per_eV_per_atom_of_its_element": {"Ca 3d": 0.17, "Ge 4s": 0.003, "Ge 4p": 0.2}}, "ground_state": {"method": "r²SCAN", "program": "our DFT code", "energy_above_hull_meV_per_atom": 0, "magnetic_order": "none"}, "notes_on_the_results": {"notes": ["Within 1.5 eV of the Fermi level the density of states, per eV and atom and averaged over about 0.1 eV, is highest (0.70) at −1.40 eV. Within 1.5 eV of the Fermi level it is lowest (0.13) at +0.90 eV.", "The remaining notes are on the crystal's structure and ground state.", "Learned potentials relaxed some other structures of this formula and put them higher, and DFT didn't calculate them, so one may still be lower."]}, "run_times": {"this_property": ["Our DFT code, r²SCAN single point with density of states, 2 runs (24 atoms, 96 k-points, 540-point k-mesh for the density of states): 77 to 93 s each on 16 vCPUs (AMD EPYC).", "Of these, the runs added for the analysis of the shells (methods run: r²SCAN) used 21 vCPU-minutes.", "Of these, the runs added for the analysis of the Fermi level (methods run: r²SCAN) used 25 vCPU-minutes.", "A calculation may also rest on runs that weren't added for it."]}}